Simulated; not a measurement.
{"formula": "ZnAl2O4", "space_group": "Fd-3m", "property": "the elastic constants, and the bulk, shear and Young's moduli", "method": {"name": "small strains, starting from the crystal as relaxed in PBEsol", "program": "our DFT code", "run_in": "PBEsol", "as_run": ["Our DFT code strained the relaxed crystal, in PBEsol."], "in_general": "The cell is strained slightly along each independent direction, its atoms are relaxed, and the elastic constants are read from the stresses, in the ground state's own method and magnetic order. The moduli are Hill's means for a dense polycrystal at 0 K. They say how a perfect crystal gives at first, and nothing of when it yields or breaks. Our DFT code, VASP or ABINIT gives the forces and stresses, and our own scripts fit the constants to them. Outside our DFT code they also relax the atoms, and they correct VASP's stress for its cutoff."}, "notes": ["Our DFT code strained the relaxed crystal, in PBEsol."], "values": {"bulk_modulus_in_GPa": 202, "shear_modulus_in_GPa": 104, "Young's_modulus_in_GPa": 265}, "structure": {"origin_choice": 2, "cell": {"a": 8.091}, "sites": [["Zn", "8a", 0.125, 0.125, 0.125], ["Al", "16d", 0.5, 0.5, 0.5], ["O", "32e", 0.2639, 0.2639, 0.2639]], "relaxed_in": "PBEsol", "starting_structure": "a measured one from the Crystallography Open Database"}, "notes_on_the_results": {"notes": ["Elastic constants in GPa (atoms relaxed under strains of about 1%): C₁₁ = 291, C₁₂ = 158, C₄₄ = 139.", "A polycrystal, by Hill's mean: bulk modulus 202 GPa, shear modulus 104 GPa, Young's modulus 265 GPa, Poisson's ratio 0.28."]}, "run_times": {"this_calculation": ["Our DFT code, PBEsol relaxation in a fixed cell for the elastic constants, 3 runs (14 atoms, 5×5×5 k-mesh): from 2 s (1 step) to 15 s (5 steps) on 4 vCPUs (AMD EPYC), summing to 29 s."]}}